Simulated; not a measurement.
{"material": "amorphous Zn₅₇In₄₃ oxide", "family": "amorphous oxide semiconductors", "design": {"base": "In", "second": "Zn", "second_percent": 57, "third": null, "third_percent": 0, "fourth": null, "fourth_percent": 0}, "nominal_atomic_percent": {"In": 19.41, "O": 54.85, "Zn": 25.73}, "method": "One cell of this glass, which learned potentials quenched from the melt and DFT then relaxed. One cell's values scatter about the glass's. Springs kept the hot anions from pairing. So fast a quench leaves more disorder than a real glass has, and the composition may really crystallise or unmix. VASP then calculated the cells in r²SCAN+rVV10 at one k-point, without spin. A cell counts as relaxed if no force is over 0.15 eV/Å. A learned potential proposes how the ions follow a strain or a field, and directions in which it slides are pinned. That can leave one cell's modulus a fifth too high. The moduli are Voigt's averages, an upper bound. Neighbours are counted within 1.32 times the cation's usual distance to its three nearest anions, and their means are over the cations. The mean bond length averages each kind of bond's median. The formation energy is from the elements' crystals and molecules, whose runs had their own cutoff and k-meshes, with no correction. The electrons' responses are plain r²SCAN's. The spectrum is of independent electrons on a finer mesh, with the empty bands raised by HSE06's shift. Tauc's line is fitted where α is 30,000 to 200,000 per cm, and no gap is given where it ends well below the cells' lowest transitions. The index is at 633 nm, from ε∞ in a finite field, with that spectrum's dispersion.", "check_against_measurements": {"summary": "Against measurements on dense films and bulk glasses of oxides and oxynitrides, this method's mean error, and its root-mean-square error in a change, were: density 1% low and 5% (45 cases); Young's modulus 18% low and 21% (29 cases); index 1% high and 3% (34 cases); dielectric constant κ 3% low and 37% (76 cases); Tauc gap 13% low and 23% (31 cases, and 1 with no value). Over amorphous materials of all sorts, they were 1% high and 2% for 50 bond lengths, and 1% high and 13% for 53 coordination numbers. No formation energy or thermal conductivity was compared.", "properties": {"density": {"bar": "met", "least_change_taken_as_resolved": "12%"}, "Young's modulus": {"bar": "missed, with an error in a change of 21% (23% among films), against a bar of 11% and 64% for predicting no change", "least_change_taken_as_resolved": "26%"}, "refractive index": {"bar": "missed, with an error in a change of 4.1% among films, against a bar of 3.5% and 19% for predicting no change", "least_change_taken_as_resolved": "7%"}, "dielectric constant κ": {"bar": "missed, with an error in a change of 37% (45% among films), against a bar of 15% and 90% for predicting no change", "least_change_taken_as_resolved": "57%"}, "mean bond length": {"bar": "missed, with an error in a change of 2.7% among films, against a bar of 2% and 22% for predicting no change", "least_change_taken_as_resolved": "4%"}, "mean coordination number": {"bar": "missed, with an error in a change of 13% (15% among films), against a bar of 10% and 69% for predicting no change", "least_change_taken_as_resolved": "17%"}}}, "atoms_in_the_cell": {"In": 20, "O": 56, "Zn": 26}, "density_g_per_cm3": 6.025, "youngs_modulus_gpa": 92.106, "mean_coordination": 4.739, "mean_bond_length_angstrom": 2.077, "formation_energy_ev_per_atom": -1.609, "bulk_modulus_gpa": 90.854, "shear_modulus_gpa": 34.599, "failures": [], "structure_from_the_learned_potential": {"cubic_cell_side_angstrom": 11.101, "positions_angstrom": {"In": [[3.618, 7.274, 4.651], [5.863, 10.42, 8.408], [2.467, 10.582, 9.006], [7.193, 1.431, 10.772], [0.723, 7.478, 9.361], [8.899, 9.469, 7.501], [9.681, 10.114, 10.217], [6.786, 8.266, 5.312], [6.056, 2.792, 2.356], [9.408, 6.114, 6.312], [7.591, 9.488, 1.763], [9.914, 8.98, 4.075], [0.43, 8.928, 1.418], [9.419, 2.386, 7.801], [8.736, 5.896, 3.156], [7.67, 0.61, 5.014], [2.826, 6.126, 0.623], [5.722, 6.145, 2.276], [5.666, 5.558, 10.05], [4.164, 2.603, 10.214]], "O": [[1.926, 0.466, 7.177], [8.936, 4.487, 7.46], [2.161, 8.89, 4.915], [8.648, 2.923, 9.928], [8.456, 0.036, 0.559], [7.979, 9.819, 3.837], [7.438, 7.306, 1.999], [2.986, 4.285, 10.645], [3.673, 6.383, 2.657], [1.692, 8.85, 8.083], [9.226, 1.461, 3.924], [3.539, 6.429, 6.677], [4.399, 3.513, 3.45], [2.577, 1.272, 10.133], [7.947, 7.555, 7.083], [2.827, 7.055, 9.706], [0.099, 10.233, 2.988], [9.328, 5.314, 1.213], [5.957, 1.336, 9.045], [8.642, 7.292, 4.707], [4.328, 10.116, 10.132], [10.687, 7.375, 2.954], [7.892, 2.431, 1.447], [4.869, 6.836, 0.423], [5.221, 3.945, 8.806], [5.058, 3.359, 6.119], [7.541, 9.597, 9.312], [0.659, 10.149, 10.686], [10.059, 4.847, 4.509], [10.424, 9.623, 6.01], [7.024, 4.587, 3.315], [2.258, 4.031, 7.587], [4.918, 9.08, 4.797], [0.221, 6.72, 6.924], [7.832, 6.052, 10.031], [5.669, 6.513, 4.591], [11.086, 5.437, 9.841], [9.41, 8.739, 0.811], [1.389, 4.909, 1.971], [2.572, 10.627, 1.677], [5.616, 9.946, 1.836], [9.781, 0.199, 8.321], [11.005, 1.728, 1.06], [3.386, 0.423, 4.449], [5.996, 1.221, 3.912], [5.465, 7.343, 8.887], [0.99, 7.242, 0.454], [7.749, 1.993, 6.617], [9.914, 8.33, 9.067], [4.13, 9.747, 7.566], [6.075, 4.453, 0.737], [0.174, 2.758, 8.909], [5.234, 1.637, 0.663], [7.132, 10.192, 6.488], [10.879, 2.101, 6.232], [2.068, 5.549, 4.651]], "Zn": [[0.051, 0.188, 6.73], [6.262, 2.689, 7.57], [4.103, 4.656, 7.304], [8.663, 7.04, 0.389], [8.012, 4.122, 0.496], [4.438, 8.283, 10.41], [5.027, 10.574, 3.549], [4.336, 2.054, 4.794], [0.542, 5.852, 3.576], [1.434, 0.662, 0.594], [0.937, 8.458, 6.346], [2.879, 4.554, 3.154], [10.504, 2.379, 10.552], [7.38, 7.636, 8.926], [3.641, 7.799, 8.003], [9.305, 5.007, 9.233], [1.962, 10.52, 3.523], [5.775, 4.599, 4.834], [10.004, 2.959, 4.736], [1.673, 5.537, 6.512], [9.428, 1.279, 2.046], [1.486, 4.206, 9.42], [3.374, 10.236, 5.907], [0.063, 5.446, 0.731], [4.29, 10.924, 0.817], [1.449, 2.322, 7.36]]}}, "structure_relaxed_by_dft": {"cubic_cell_side_angstrom": 11.048, "positions_angstrom": {"In": [[3.579, 7.245, 4.617], [5.818, 10.364, 8.373], [2.396, 10.528, 8.988], [7.161, 1.402, 10.733], [0.707, 7.397, 9.271], [8.849, 9.429, 7.453], [9.641, 10.056, 10.169], [6.744, 8.228, 5.273], [6.04, 2.759, 2.355], [9.356, 6.09, 6.273], [7.545, 9.426, 1.731], [9.851, 8.969, 4.008], [0.525, 8.942, 1.403], [9.397, 2.361, 7.757], [8.677, 5.843, 3.148], [7.616, 0.603, 5.003], [2.811, 6.118, 0.612], [5.687, 6.107, 2.276], [5.648, 5.546, 10.01], [4.182, 2.593, 10.181]], "O": [[1.937, 0.451, 7.127], [8.897, 4.451, 7.399], [2.118, 8.86, 4.865], [8.596, 2.896, 9.866], [8.434, 0.028, 0.568], [7.897, 9.776, 3.81], [7.407, 7.257, 1.977], [3.004, 4.26, 10.619], [3.633, 6.377, 2.637], [1.642, 8.814, 8.041], [9.172, 1.447, 3.932], [3.515, 6.413, 6.632], [4.385, 3.504, 3.436], [2.577, 1.285, 10.099], [7.897, 7.517, 7.038], [2.828, 7.006, 9.639], [0.03, 10.289, 2.934], [9.297, 5.283, 1.227], [5.898, 1.331, 9.026], [8.614, 7.268, 4.66], [4.267, 10.071, 10.078], [10.734, 7.417, 2.933], [7.875, 2.403, 1.447], [4.864, 6.819, 0.434], [5.221, 3.943, 8.766], [5.021, 3.329, 6.108], [7.498, 9.581, 9.306], [0.674, 10.145, 10.584], [10.033, 4.844, 4.485], [10.356, 9.575, 5.953], [6.998, 4.539, 3.319], [2.266, 4.009, 7.568], [4.871, 9.032, 4.772], [0.209, 6.678, 6.936], [7.808, 6.008, 10.004], [5.64, 6.478, 4.566], [11.037, 5.382, 9.784], [9.405, 8.706, 0.83], [1.386, 4.884, 1.946], [2.493, 10.445, 1.657], [5.568, 9.867, 1.809], [9.748, 0.184, 8.265], [10.987, 1.761, 1.096], [3.331, 0.436, 4.404], [5.947, 1.207, 3.902], [5.464, 7.325, 8.843], [0.977, 7.227, 0.418], [7.717, 1.969, 6.6], [9.825, 8.254, 9.032], [4.097, 9.702, 7.522], [6.033, 4.407, 0.737], [0.187, 2.706, 8.873], [5.201, 1.598, 0.696], [7.07, 10.141, 6.468], [10.862, 2.094, 6.182], [2.062, 5.507, 4.631]], "Zn": [[0.067, 0.181, 6.643], [6.25, 2.69, 7.557], [4.1, 4.661, 7.278], [8.675, 7.013, 0.386], [7.983, 4.095, 0.494], [4.426, 8.249, 10.358], [4.984, 10.516, 3.522], [4.291, 2.047, 4.786], [0.555, 5.856, 3.539], [1.442, 0.691, 0.595], [0.922, 8.402, 6.299], [2.857, 4.511, 3.122], [10.438, 2.38, 10.528], [7.387, 7.61, 8.905], [3.634, 7.779, 7.952], [9.254, 4.965, 9.177], [1.881, 10.513, 3.53], [5.737, 4.568, 4.828], [9.962, 2.959, 4.701], [1.648, 5.489, 6.486], [9.42, 1.214, 2.066], [1.499, 4.136, 9.405], [3.322, 10.208, 5.885], [0.067, 5.427, 0.71], [4.23, 10.852, 0.817], [1.478, 2.306, 7.314]]}}, "run_times": ["melt and quench on the learned potential PET-MAD-S 1.6 (with VASP's single points, to correct its pressure), 6 runs (102 to 104 atoms): 2,235 to 7,407 s each on 16 vCPUs (AMD EPYC, Intel Xeon).", "r²SCAN+rVV10 relaxation in VASP, 6 runs (102 to 104 atoms): 752 to 9,652 s each on 16 vCPUs (AMD EPYC, Intel Xeon).", "r²SCAN response to a field in VASP, 4 runs (102 to 104 atoms): 2,136 to 3,330 s each on 16 vCPUs (AMD EPYC, Intel Xeon).", "r²SCAN+rVV10 force constants in VASP, 4 runs (102 to 104 atoms): 1,562 to 2,248 s each on 16 vCPUs (AMD EPYC, Intel Xeon).", "r²SCAN+rVV10 elastic constants in VASP, 6 runs (102 to 104 atoms): 2,615 to 5,811 s each on 16 vCPUs (AMD EPYC, Intel Xeon).", "HSE06 levels in VASP, 4 runs (102 to 104 atoms): 309 to 419 s each on 16 vCPUs (AMD EPYC, Intel Xeon).", "r²SCAN optical spectrum in VASP, 4 runs (102 to 104 atoms): 1,639 to 2,795 s each on 16 vCPUs (AMD EPYC, Intel Xeon)."]}